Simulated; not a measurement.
{"formula": "La3InC", "space_group": "Pm-3m", "property": "phonon-limited electrical resistivity", "method": {"name": "An attempt at harmonic phonons and their coupling to the electrons by linear response in r²SCAN, without spin–orbit coupling", "program": "dft", "known_error": "In our tests, several metals that have been made had an imaginary phonon in PBEsol, and of the 48 that didn't, three had one in r²SCAN."}, "values": {"resistivity_300K_microohm_cm": null}, "structure": {"cell": {"a": 5.252}, "sites": [["La", "3c", 0, 0.5, 0.5], ["In", "1a", 0, 0, 0], ["C", "1b", 0.5, 0.5, 0.5]], "relaxed_in": "r²SCAN", "starting_structure": "a calculated one from the Materials Project"}, "ground_state": {"method": "r²SCAN", "program": "dft", "energy_above_hull_meV_per_atom": 6, "magnetic_order": "none"}, "notes_on_the_results": {"notes": ["No value is given. In r²SCAN it has an imaginary harmonic phonon, of 26.9i meV at Γ. The crystal may distort, or be held by its atoms' own motion, or the functional may be wrong. Over the three modes of that frequency, C has 100% of the atoms' mean square displacement. Of the mean square motion between C and its nearest neighbours (La), 36% is along the bonds and the rest across them. The run stops at the first phonon past about 2.5i meV, so any that it hadn't reached may be more strongly imaginary."]}, "run_times": {"this_property": ["r²SCAN single point, 2 runs (5 atoms): 5 s (54 k-points) and 9 s (686 k-points) on 4 vCPUs (AMD EPYC).", "r²SCAN relaxation (5 atoms, 256 k-points, 2 steps): 6 s on 4 vCPUs (AMD EPYC).", "r²SCAN DFPT electron–phonon coupling with its ground state, Boltzmann resistivity and Eliashberg equations, stopped early after an imaginary phonon (5 atoms, 6×6×6 k-mesh, 3×3×3 q-mesh): 61 s on 16 vCPUs (AMD EPYC).", "Together these used 18 vCPU-minutes."]}}